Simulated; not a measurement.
{"formula": "NbV3C2", "space_group": "Imma", "property": "Bader charges", "method": {"name": "r²SCAN, with Bader's analysis of the density", "program": "our DFT code", "known_error": "In our tests on over 100 crystals, our DFT code's and VASP's mean charges of an element differed by 0.01 e in the median, and by about 0.3 e at most, in perchlorates, where our DFT code's match a calculation with all the electrons."}, "notes": ["A Bader charge is not an oxidation state: in a salt it's usually smaller, and in an alloy it also counts how the atoms share the space.", "Our own script averages the atoms' charges, and gives any maximum of the density on a bond between two like atoms of a non-metal or metalloid to those atoms.", "Electrons between the atoms, as in an electride, count as an atom's unless the density has a maximum there."], "structure": {"cell": {"a": 6.059, "b": 6.679, "c": 7.033}, "sites": [["Nb", "4e", 0, 0.25, 0.037], ["V", "4e", 0, 0.25, 0.4472], ["V", "8g", 0.25, 0.5493, 0.25], ["C", "4c", 0.25, 0.25, 0.25], ["C", "4e", 0, 0.25, 0.7302]], "relaxed_in": "r²SCAN", "starting_structure": "a calculated one from the Alexandria database"}, "values": {"mean_charges_e": {"Nb": 1.01, "V": 1.02, "C": -2.04}, "mean_basin_volumes_Å3": {"Nb": 14.8, "V": 11.0, "C": 11.7}}, "ground_state": {"method": "r²SCAN", "program": "our DFT code", "energy_above_hull_meV_per_atom": 101, "magnetic_order": "none"}, "run_times": {"this_property": ["Our DFT code, r²SCAN single point with Bader charges (12 atoms, 9×9×9 k-mesh): 15 s on 16 vCPUs (AMD EPYC)."]}}